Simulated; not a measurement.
{"formula": "VP5O15", "space_group": "P2_1/m", "property": "magnetic moments under pressure", "method": {"name": "r²SCAN+rVV10, from cells of slightly less and more volume with the shape and atoms relaxed, at 0 K", "program": "dft", "known_error": "In our tests of r²SCAN on three strongly magnetic metals, the net moment's fall with pressure was within 12% of the measured one in two of them, but three times too small in YFe₂, and in 29 crystals whose d ln m/d ln V was 1 or more, another meta-GGA found no magnetic order in half, and typically differed by a factor of two in the rest."}, "notes": ["Its molecules, chains or layers are only weakly bound to one another, so the modulus, and any slope per GPa, is rough.", "The remaining notes are on the crystal's structure and ground state.", "Without a U, r²SCAN+rVV10 can turn an insulating oxide or halide with moments into a metal.", "r²SCAN+rVV10 can give a metal moments that are too large, or that the real one lacks, and can choose the wrong order."], "caution": "Some of these results are doubtful; see the notes after them.", "values": {"log_moment_slope_with_log_volume": 3.14, "hydrostatic_bulk_modulus_GPa": 24.9}, "structure": {"cell": {"a": 5.061, "b": 13.468, "c": 8.599, "beta": 102.86}, "sites": [["V", "2a", 0, 0, 0], ["P", "2e", 0.0351, 0.25, 0.4838], ["P", "4f", 0.1606, 0.0739, 0.679], ["P", "4f", 0.5017, 0.1408, 0.9842], ["O", "2e", 0.322, 0.25, 0.4652], ["O", "2e", 0.4434, 0.25, 0.0346], ["O", "2e", 0.8437, 0.25, 0.3241], ["O", "4f", 0.0087, 0.5314, 0.2072], ["O", "4f", 0.0271, 0.6607, 0.408], ["O", "4f", 0.1987, 0.6229, 0.9784], ["O", "4f", 0.2814, 0.0065, 0.584], ["O", "4f", 0.3379, 0.0722, 0.0638], ["O", "4f", 0.3912, 0.1399, 0.7987]], "relaxed_in": "r²SCAN+rVV10", "starting_structure": "a calculated one from the Alexandria database"}, "ground_state": {"method": "r²SCAN+rVV10", "program": "dft", "energy_above_hull_meV_per_atom": 106, "magnetic_order": "antiferromagnetic", "kind_of_order_is_decided_in_this_method": false}, "notes_on_the_results": {"notes": ["With 2% less and more volume (steps of 0.02 in ln V), and the shape and atoms relaxed, in the same magnetic order, the pressure changes by +0.56 and −0.44 GPa, which is a bulk modulus of 24.9 GPa. Each 1% of volume changes a by 0.27%, b by 0.08% and c by 0.65%, and the angles too.", "The integral of the spin density's size, which is 0.10 μB per atom, changes by −6.80% when squeezed and by +5.77% when stretched, so d ln m/d ln V is 3.14.", "Its elastic constants give a hydrostatic bulk modulus of 23.4 GPa instead, so the modulus and any slopes are rough.", "The remaining notes are on the crystal's structure and ground state.", "The magnetic order is undecided, since the lowest states are too close to rank with confidence.", "The ground state's Fermi level lies about 0.3 eV above a gap of about 0.4 eV, with 4 electrons between them for every 84 atoms, and less than 0.1 eV below a gap of about 0.8 eV, with 4 holes between them for every 84 atoms."]}, "run_times": {"this_property": ["r²SCAN+rVV10 relaxation in a fixed cell, 9 runs (84 atoms, 90 k-points, spin-polarised): from 9.2 min (8 steps) to 19 min (9 steps) on 16 vCPUs (Intel Xeon), summing to 2.1 h."]}}